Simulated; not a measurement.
{"formula": "LaIrZn", "space_group": "Pnma", "property": "orbital make-up of the electronic states", "method": {"name": "r²SCAN, with Löwdin's projections of the states", "program": "our DFT code", "known_error": "In our tests on 61 crystals, our DFT code and VASP agreed within 0.05 eV on a centre and 1 point on a share nine times in ten, but another choice of orbitals often changes a share by 10 to 60% of itself, and typically moves a centre by 0.1 eV, or by 0.3 for an early metal's d and 0.7 for a metal's p."}, "notes": ["Our DFT code projects the states on free atoms' orbitals, made orthogonal by Löwdin's method, and our own script averages over energy, so counts and shares are approximate.", "A shell's centre is the mean energy of the middle 80% of its filled states, over all its element's atoms, and its marks are the means around their 10% and 90% points. Its count includes its share of the bonds, so a formally empty shell has one too.", "In our tests against measurement (in arXiv:1505.05245 and arXiv:2007.11150), r²SCAN put the d states of Zn and Cd 1.6 to 3.2 eV too high.", "Energies are from the Fermi level, and states are counted down to −12 eV, or −17 for La 5d and Zn 3d. A shell may have gaps between its marks, so its centre is a mean and needn't be a level. Weight in a distant band can pull a mark far out, and the centre too.", "Densities of states are of both spins, and are converged to about 5%, except beside narrow peaks and in dips. Those at the Fermi level are averaged over about 0.1 eV, so beside a steep edge they take in its tail.", "The rest of the states lies in shells that aren't named, such as most elements' outer s, or in no orbital, as between the atoms. Most metals' empty p shells aren't projected on, so their neighbours' counts and shares take in part of that weight.", "The d shell of La is wide enough to take in part of the neighbours' states, so its weight in the filled states and at the Fermi level can be too high.", "The f shell of La is empty in the free atom, so its count is mixed in from other states, and its weight in the filled states and at the Fermi level depends much on the projection.", "These states are calculated without spin–orbit coupling, which would split Ir 5d."], "values": {"filled_shells": {"La 5d": {"electrons_per_atom": 2.4, "centre_eV": -2.76, "lower_mark_eV": -5.5, "upper_mark_eV": -0.5}, "La 4f": {"electrons_per_atom": 0.2, "centre_eV": -1.9, "lower_mark_eV": -3.6, "upper_mark_eV": -0.4}, "Ir 5d": {"electrons_per_atom": 8.2, "centre_eV": -2.3, "lower_mark_eV": -3.6, "upper_mark_eV": -1.4}, "Zn 3d": {"electrons_per_atom": 10.0, "centre_eV": -7.15, "lower_mark_eV": -7.4, "upper_mark_eV": -6.9}}, "states_at_the_fermi_level_per_eV_per_atom": 0.5, "mean_states_per_eV_per_atom_in_ranges_from_the_fermi_level": {"−1.5 to 0 eV": 0.44, "−0.3 to 0 eV": 0.43, "0 to 0.3 eV": 0.47, "0 to 1.5 eV": 0.6}, "shares_at_the_fermi_level_percent": {"La 5d": 41, "Ir 5d": 20, "La 4f": 5, "Zn 3d": 1, "the rest": 32}, "states_at_the_fermi_level_per_eV_per_atom_of_its_element": {"La 5d": 0.62, "La 4f": 0.081, "Ir 5d": 0.3, "Zn 3d": 0.009}}, "structure": {"cell": {"a": 7.38, "b": 4.076, "c": 16.532}, "sites": [["La", "4c", 0.0417, 0.25, 0.2183], ["La", "4c", 0.17, 0.25, 0.4403], ["Ir", "4c", 0.2352, 0.25, 0.0666], ["Ir", "4c", 0.2496, 0.25, 0.815], ["Zn", "4c", -0.0015, 0.25, 0.9407], ["Zn", "4c", 0.1333, 0.25, 0.6476]], "relaxed_in": "r²SCAN", "starting_structure": "a guess, made by putting other elements into another crystal's structure, and relaxing or resizing it with learned potentials"}, "ground_state": {"method": "r²SCAN", "program": "our DFT code", "energy_above_hull_meV_per_atom": 0, "magnetic_order": "none"}, "notes_on_the_results": {"notes": ["Within 1.5 eV of the Fermi level the density of states, per eV and atom and averaged over about 0.1 eV, is highest (0.78) at +0.95 eV. Within 1.5 eV of the Fermi level it is lowest (0.25) at −0.80 eV."]}, "run_times": {"this_property": ["Our DFT code, r²SCAN single point with density of states (24 atoms, 135 k-points, 576-point k-mesh for the density of states): 3.3 min on 16 vCPUs (Intel Xeon)."]}}